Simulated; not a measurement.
{"formula": "Cs2NaFe(CN)6", "space_group": "P2_1/c", "property": "band gap", "method": {"name": "HSE06, without phonons or spin–orbit coupling", "program": "dft", "known_error": "In our tests on 44 magnetic insulators of 3d metals, HSE06 missed the measured gap, mostly an edge of absorption, by 0.7 eV on average, and was usually too wide."}, "notes": ["HSE06 can open a false gap in a magnetic chalcogenide, pnictide or intermetallic compound of V, Cr, Fe, Co or Ni that is really a metal, or make a real gap far too wide: in one of our tests three times the measured one.", "Excitations within a partly filled d shell can absorb light far below this gap.", "The remaining notes are on the crystal's structure and ground state.", "r²SCAN can choose the wrong magnetic order, or give one to a crystal that really has none."], "caution": "The crystal's structure or ground state is in some doubt; see the notes after the results.", "values": {"band_gap_eV": 3.08, "gap_type": "direct", "valence_top_at": "Γ", "conduction_bottom_at": "Γ", "least_direct_gap_eV": 3.08}, "structure": {"cell": {"a": 7.385, "b": 7.834, "c": 13.051, "beta": 123.8}, "sites": [["Cs", "4e", 0.2318, 0.0577, 0.7497], ["Na", "2a", 0, 0, 0], ["Fe", "2d", 0.5, 0, 0.5], ["C", "4e", 0.2699, 0.1429, 0.4767], ["C", "4e", 0.3349, 0.703, 0.9736], ["C", "4e", 0.369, 0.0083, 0.326], ["N", "4e", 0.1293, 0.2296, 0.4621], ["N", "4e", 0.2339, 0.6739, 0.4574], ["N", "4e", 0.2914, 0.0164, 0.2204]], "relaxed_in": "r²SCAN", "starting_structure": "a calculated one from the Materials Cloud three-dimensional crystals database, as copied in the data set Massive Atomic Diversity"}, "ground_state": {"method": "r²SCAN", "program": "dft", "energy_above_hull_meV_per_atom": 95, "band_gap_eV": 0.91, "magnetic_order": "ferromagnetic", "kind_of_order_is_decided_in_this_method": false}, "notes_on_the_results": {"notes": ["Both edges belong to the minority spin.", "The remaining notes are on the crystal's structure and ground state.", "The crystal's relaxation began in space group P4/mnc with 32 atoms in the primitive cell, and didn't keep that symmetry.", "The magnetic order is undecided, since the lowest states are too close to rank with confidence. The spins lie 7.6 Å or more apart and hardly couple, so they would be paramagnetic at all but the lowest temperatures."]}, "run_times": {"this_property": ["HSE06 single point with band energies (32 atoms, 12 k-points, bands at 7 k-points, spin-polarised): 2.2 min on 16 vCPUs (AMD EPYC)."]}}